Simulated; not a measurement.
{"material": "amorphous SiO₂/largely crystalline HfO₂ with an oxide layer of 75% Sn and 25% C", "family": "dipole layers between amorphous silica and largely crystalline hafnia", "design": {"dopant": "C", "codopant": "Sn", "share": 75}, "added_cations_1e14_per_cm2": {"C": 1.81, "Sn": 5.44}, "method": "Learned potentials made this structure. NEP89 quenched the two films, and PET-MAD relaxed them, and then, with every mass set to 25 u, melted the middle of the stack at 5000 K, held it at 3200 K for 4.5 ps, cooled it to 1400 K in 9 ps and then to 100 K, and relaxed it. r²SCAN at 500 eV (PAW, Γ point, dipole correction) then relaxed it for up to 12 steps, towards 0.12 eV/Å. Atoms tagged 0 stayed where the potentials put them, and those tagged 2 moved as one body. The undoped stacks' and crystalline oxides' values were calculated beforehand in the DFT code, with the same PAW files. A threshold shift is the vacuum step of a blank, which is the same stack with a layer of HfO₂, less this stack's. In trials with C alone, no chain of bonds joined the silica to the hafnia in 12 of 16 cells. The shift of such a cell is that of two separate faces with the oxide between them, and not of a bonded gate stack. About half of the carbon was free CO₂.", "check_against_measurements": "This method missed its check: for six elements, differences between mean shifts were 0.32 V off, where 0.25 was allowed and predicting no change gives 0.44. That supports a large change's direction, and not its size. The other quantities are unchecked. No measured shift was compared for C. No measured shift was compared for Sn.", "limits": "There is no silicon channel, gate metal or fixed charge, and the layer was put at the interface by hand. The potentials have no explicit long-range electrostatics. PET-MAD's energies favour large dipoles more than r²SCAN's do, so it probably exaggerates differences between layers. The slab's free faces can set its gap. The melt's height is fixed by an assumed volume for each oxide, which the added thickness mostly repeats.", "note": "This is one small glass. Its step scatters from glass to glass by 0.6 to 1.2 V, depending on the layer, so only the mean of many is a prediction. A state's shares are as the DFT code divides it among the atoms, and another division would give other shares.", "zero_of_the_shifts": "The blank only adds HfO₂ to HfO₂, which should shift nothing, yet its vacuum step lies 0.26 ± 0.05 V from that of the stack with no layer, for an unknown cause. So the zero of these shifts is unsure by about that much, and those from the blank were mostly more negative than the measured ones. This layer's mean shift is negative from the blank and positive from the stack with no layer, so the calculation doesn't show which way it moves a threshold.", "threshold_shift_of_all_cells_V": {"mean": -0.036, "standard_error": 0.083, "cells": 109, "mean_from_the_stack_with_no_layer": 0.243}, "r2SCAN": {"vacuum_step_hafnia_less_silica_eV": -1.569, "slab_gap_eV": 2.7, "highest_filled_state_shares": {"O": 0.95, "Si": 0.0, "Hf": 0.04, "Sn": 0.01, "C": 0.0}, "lowest_empty_state_shares": {"O": 0.57, "Si": 0.01, "Hf": 0.05, "Sn": 0.36, "C": 0.0}, "threshold_shift_V": -0.108, "largest_force_left_eV_per_angstrom": 0.996, "dopants": {"C": {"effective_coordination_number": 2.47, "oxygen_bond_angstrom": 1.221, "share_of_its_oxygens_on_Si": 0.0, "share_of_its_oxygens_on_Hf": 0.8}, "Sn": {"effective_coordination_number": 4.96, "oxygen_bond_angstrom": 2.041, "share_of_its_oxygens_on_Si": 0.09, "share_of_its_oxygens_on_Hf": 0.77}}, "Si_O_Si_bridges": 46, "oxygens_on_one_Si": 4, "O_O_bonds": 0}, "structure_from_the_learned_potentials": {"cell_angstrom": [10.5, 10.5, 30.0], "elements": "O O O O Si O O Si Si Si O O Si O O O O Si Si O O O O O Si Si O Si O O O O O Si Si Si O Si Si Si Si O O O O O O Si O O O O O O O O O O Si Si Si O O Si O O Si O O O Si O O O Hf O O Hf O O O Hf O O Hf O Hf Hf O O O O Hf Hf Hf O O O Hf Hf O O O O O O O Hf Hf Hf Hf O O Hf Hf O O O O Hf O O Hf Hf O Hf O Hf O O O Hf O O O O O O Hf O O O O O O Sn O Sn Sn O Sn Sn O O O O C Sn O O O O O O O O O C", "tags": "010010111110011101101110100110101000000001110010011010100001000001101110212112121222212221121112211222222211111112221111121121121212121222221211111111111111111111111111", "positions_angstrom": [[6.782, 2.084, 7.652], [9.204, 8.276, 11.128], [2.41, 1.189, 8.45], [6.141, 0.869, 5.413], [1.185, 6.248, 11.941], [6.708, 7.78, 6.681], [4.581, 7.886, 11.863], [0.029, 0.95, 11.631], [9.856, 5.256, 9.886], [6.033, 8.59, 11.849], [2.978, 3.348, 12.78], [4.824, 8.987, 5.534], [7.979, 6.825, 7.099], [5.245, 2.297, 12.1], [4.752, 6.167, 9.946], [0.485, 6.226, 10.504], [10.348, 5.186, 8.334], [2.496, 0.398, 9.869], [8.225, 7.527, 10.046], [9.706, 1.882, 8.055], [1.452, 1.047, 10.896], [9.135, 8.336, 13.957], [8.401, 5.919, 10.24], [5.014, 4.557, 7.85], [5.297, 0.937, 11.24], [10.426, 5.354, 6.719], [1.465, 5.712, 6.267], [10.058, 3.797, 12.462], [2.147, 9.357, 9.485], [2.702, 5.34, 8.545], [9.785, 3.93, 10.842], [10.083, 3.88, 6.163], [10.404, 2.223, 12.626], [9.359, 0.531, 8.889], [7.016, 2.098, 6.04], [4.957, 0.007, 6.141], [5.346, 5.989, 5.591], [6.513, 0.741, 8.51], [1.21, 9.049, 8.173], [5.143, 7.518, 6.201], [9.977, 2.309, 6.509], [6.778, 8.144, 10.464], [10.402, 10.112, 12.51], [0.751, 4.9, 12.77], [9.336, 6.486, 6.224], [7.905, 10.429, 8.528], [3.888, 0.455, 10.644], [2.366, 6.455, 7.418], [0.948, 1.643, 6.174], [5.924, 10.186, 12.049], [6.222, 1.25, 9.978], [7.331, 5.355, 7.288], [0.754, 7.603, 12.693], [8.602, 1.874, 5.7], [3.968, 3.701, 10.264], [1.222, 7.476, 7.963], [6.362, 3.542, 5.64], [3.753, 7.246, 7.064], [2.174, 0.802, 6.854], [4.306, 6.353, 11.497], [5.979, 4.816, 6.569], [10.334, 9.829, 8.448], [5.356, 10.391, 7.738], [4.13, 4.898, 9.166], [1.809, 9.721, 6.826], [2.741, 6.155, 11.694], [4.296, 3.6, 11.887], [3.577, 0.885, 6.033], [9.406, 0.896, 10.459], [2.649, 7.08, 17.232], [9.944, 8.569, 12.575], [8.545, 7.534, 8.419], [7.677, 5.58, 22.761], [2.528, 4.359, 20.438], [2.425, 6.699, 23.057], [2.568, 7.069, 20.803], [5.557, 5.008, 17.3], [9.427, 1.447, 23.059], [7.733, 7.313, 18.833], [7.675, 8.106, 22.569], [4.021, 1.823, 18.722], [4.175, 4.115, 24.157], [4.167, 2.858, 22.574], [5.925, 8.071, 24.52], [2.425, 1.45, 23.059], [3.446, 5.981, 14.642], [5.927, 6.697, 23.052], [4.174, 9.364, 24.155], [2.428, 5.265, 24.587], [2.382, 1.741, 20.895], [9.452, 6.222, 16.752], [0.672, 8.105, 22.571], [4.662, 3.082, 17.007], [5.929, 0.618, 19.145], [4.145, 3.022, 20.514], [5.928, 5.263, 24.581], [0.673, 2.856, 22.576], [6.188, 9.505, 20.469], [7.41, 8.072, 14.907], [5.926, 1.448, 23.057], [9.426, 2.82, 24.529], [2.423, 8.072, 24.527], [5.925, 0.012, 24.584], [2.426, 0.014, 24.585], [4.175, 0.333, 22.765], [7.675, 2.855, 22.573], [7.882, 0.729, 18.876], [7.868, 8.43, 20.526], [6.206, 5.804, 19.069], [2.417, 5.982, 18.894], [4.383, 8.278, 20.501], [4.477, 7.073, 18.861], [0.687, 7.201, 18.922], [0.675, 9.361, 24.156], [7.676, 9.36, 24.154], [9.426, 0.01, 24.586], [2.671, 2.592, 15.949], [1.557, 0.088, 14.613], [5.993, 6.986, 20.923], [9.459, 6.104, 18.714], [9.417, 6.858, 20.885], [7.676, 0.331, 22.767], [3.896, 8.543, 17.187], [0.905, 3.125, 20.405], [9.425, 8.069, 24.523], [0.622, 8.356, 20.543], [4.827, 3.816, 15.119], [7.677, 4.114, 24.154], [5.638, 1.632, 20.885], [9.424, 5.263, 24.583], [5.33, 4.478, 20.135], [0.676, 4.112, 24.16], [6.315, 2.544, 18.102], [5.924, 2.823, 24.525], [6.899, 10.056, 15.316], [0.676, 0.329, 22.766], [0.678, 5.578, 22.767], [2.424, 2.822, 24.531], [9.428, 6.696, 23.054], [4.167, 8.108, 22.571], [9.485, 2.682, 20.285], [4.175, 5.582, 22.766], [2.074, 9.655, 20.341], [0.545, 4.626, 18.791], [6.682, 7.956, 13.166], [2.493, 0.464, 18.931], [9.419, 3.228, 16.926], [8.301, 2.675, 18.652], [1.165, 3.373, 17.151], [4.991, 5.059, 12.268], [5.291, 5.77, 15.422], [2.736, 4.125, 14.567], [0.798, 4.395, 15.434], [3.004, 4.3, 17.768], [7.347, 5.952, 15.123], [4.233, 9.665, 19.027], [6.066, 0.232, 16.043], [9.173, 4.78, 15.454], [2.451, 9.974, 17.244], [5.658, 10.171, 17.157], [5.631, 1.363, 15.733], [3.394, 9.218, 14.972], [8.934, 4.15, 13.589], [9.518, 9.481, 20.444], [5.51, 7.704, 15.98], [7.992, 4.692, 18.966], [1.126, 1.975, 18.62], [2.457, 9.92, 14.841]]}, "structure_after_r2SCAN": {"cell_angstrom": [10.5, 10.5, 30.0], "elements": "O O O O Si O O Si Si Si O O Si O O O O Si Si O O O O O Si Si O Si O O O O O Si Si Si O Si Si Si Si O O O O O O Si O O O O O O O O O O Si Si Si O O Si O O Si O O O Si O O O Hf O O Hf O O O Hf O O Hf O Hf Hf O O O O Hf Hf Hf O O O Hf Hf O O O O O O O Hf Hf Hf Hf O O Hf Hf O O O O Hf O O Hf Hf O Hf O Hf O O O Hf O O O O O O Hf O O O O O O Sn O Sn Sn O Sn Sn O O O O C Sn O O O O O O O O O C", "tags": "010010111110011101101110100110101000000001110010011010100001000001101110212112121222212221121112211222222211111112221111121121121212121222221211111111111111111111111111", "positions_angstrom": [[6.782, 2.084, 7.652], [9.32, 8.307, 11.085], [2.41, 1.189, 8.45], [6.141, 0.869, 5.413], [1.29, 6.252, 11.88], [6.708, 7.78, 6.681], [4.707, 7.816, 11.928], [0.1, 0.951, 11.614], [9.908, 5.257, 9.886], [6.133, 8.568, 11.886], [3.031, 3.376, 12.719], [4.824, 8.987, 5.534], [7.979, 6.825, 7.099], [5.273, 2.253, 12.101], [4.795, 6.16, 9.925], [0.574, 6.211, 10.456], [10.348, 5.186, 8.334], [2.535, 0.373, 9.849], [8.299, 7.546, 10.05], [9.706, 1.882, 8.055], [1.515, 1.041, 10.875], [9.359, 8.251, 13.9], [8.477, 5.945, 10.284], [5.014, 4.557, 7.85], [5.331, 0.898, 11.238], [10.426, 5.354, 6.719], [1.465, 5.712, 6.267], [10.157, 3.789, 12.415], [2.169, 9.339, 9.47], [2.702, 5.34, 8.545], [9.847, 3.916, 10.811], [10.083, 3.88, 6.163], [10.531, 2.231, 12.594], [9.359, 0.531, 8.889], [7.016, 2.098, 6.04], [4.957, 0.007, 6.141], [5.346, 5.989, 5.591], [6.513, 0.741, 8.51], [1.21, 9.049, 8.173], [5.143, 7.518, 6.201], [9.977, 2.309, 6.509], [6.86, 8.164, 10.483], [10.498, 10.134, 12.527], [0.78, 4.955, 12.728], [9.336, 6.486, 6.224], [7.905, 10.429, 8.528], [3.942, 0.425, 10.593], [2.366, 6.455, 7.418], [0.948, 1.643, 6.174], [5.927, 10.157, 12.079], [6.27, 1.229, 9.994], [7.331, 5.355, 7.288], [0.942, 7.655, 12.567], [8.602, 1.874, 5.7], [4.01, 3.673, 10.23], [1.222, 7.476, 7.963], [6.362, 3.542, 5.64], [3.753, 7.246, 7.064], [2.174, 0.802, 6.854], [4.406, 6.312, 11.492], [5.979, 4.816, 6.569], [10.334, 9.829, 8.448], [5.356, 10.391, 7.738], [4.13, 4.898, 9.166], [1.809, 9.721, 6.826], [2.846, 6.089, 11.68], [4.363, 3.567, 11.837], [3.577, 0.885, 6.033], [9.452, 0.885, 10.464], [2.905, 7.065, 17.099], [10.107, 8.578, 12.51], [8.545, 7.534, 8.419], [7.974, 5.526, 22.611], [2.801, 4.31, 20.29], [2.722, 6.645, 22.908], [2.848, 7.095, 20.633], [5.862, 4.905, 17.137], [9.724, 1.393, 22.909], [8.0, 7.228, 18.672], [7.972, 8.052, 22.419], [4.299, 1.759, 18.555], [4.472, 4.061, 24.008], [4.464, 2.804, 22.425], [6.222, 8.017, 24.371], [2.722, 1.396, 22.909], [3.715, 5.957, 14.575], [6.224, 6.643, 22.903], [4.471, 9.31, 24.006], [2.725, 5.211, 24.438], [2.681, 1.702, 20.77], [9.674, 6.192, 16.625], [0.969, 8.051, 22.422], [4.949, 3.01, 16.868], [6.197, 0.546, 19.011], [4.41, 2.949, 20.38], [6.225, 5.209, 24.431], [0.97, 2.802, 22.426], [6.448, 9.421, 20.292], [7.68, 7.992, 14.876], [6.223, 1.394, 22.908], [9.723, 2.766, 24.379], [2.72, 8.018, 24.377], [6.222, -0.042, 24.434], [2.723, -0.04, 24.435], [4.472, 0.279, 22.615], [7.972, 2.802, 22.423], [8.143, 0.651, 18.736], [8.128, 8.336, 20.377], [6.49, 5.702, 18.905], [2.688, 5.954, 18.742], [4.713, 8.162, 20.342], [4.768, 6.969, 18.708], [0.943, 7.134, 18.782], [0.972, 9.307, 24.006], [7.973, 9.306, 24.004], [9.723, -0.044, 24.436], [2.895, 2.534, 15.844], [2.572, 0.224, 13.821], [6.306, 6.899, 20.77], [9.728, 6.038, 18.595], [9.682, 6.784, 20.724], [7.973, 0.277, 22.617], [4.197, 8.473, 17.011], [1.202, 3.043, 20.278], [9.722, 8.015, 24.374], [0.867, 8.319, 20.388], [5.052, 3.745, 14.973], [7.974, 4.06, 24.004], [5.922, 1.576, 20.73], [9.722, 5.209, 24.433], [5.592, 4.406, 19.976], [0.973, 4.058, 24.01], [6.598, 2.475, 17.969], [6.221, 2.769, 24.376], [7.219, 10.0, 15.256], [0.973, 0.275, 22.616], [0.975, 5.524, 22.617], [2.721, 2.768, 24.381], [9.724, 6.643, 22.904], [4.464, 8.054, 22.421], [9.786, 2.574, 20.148], [4.472, 5.528, 22.616], [2.045, 9.756, 19.948], [0.808, 4.565, 18.657], [6.866, 7.953, 13.163], [2.76, 0.412, 18.579], [9.682, 3.16, 16.805], [8.582, 2.589, 18.534], [1.426, 3.349, 17.035], [5.11, 5.002, 12.213], [5.569, 5.689, 15.277], [2.97, 4.112, 14.521], [1.041, 4.404, 15.351], [3.276, 4.277, 17.609], [7.59, 5.88, 15.002], [4.413, 9.567, 18.902], [6.362, 0.175, 15.943], [9.415, 4.716, 15.378], [2.86, 9.992, 16.866], [5.932, 10.119, 17.053], [5.911, 1.295, 15.607], [4.036, 9.135, 14.678], [9.046, 4.072, 13.568], [9.732, 9.412, 20.353], [5.807, 7.6, 15.93], [8.279, 4.603, 18.853], [1.414, 1.923, 18.453], [3.289, 9.953, 14.265]]}, "run_times": ["melt and quench of 2 cells with the learned potential PET-MAD, 64 runs (168 atoms): 2,251 to 5,944 s each on 4 vCPUs (AMD EPYC, Intel Xeon).", "r²SCAN relaxation, 119 runs (168 atoms): 182 to 920 s each on 16 vCPUs (AMD EPYC, Intel Xeon).", "HSE06 single point, 4 runs (168 atoms): 528 to 928 s each on 16 vCPUs (AMD EPYC, Intel Xeon)."]}